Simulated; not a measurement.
{"formula": "LiCdGaF6", "space_group": "P-31c", "property": "refractive index and optical absorption", "method": {"name": "r²SCAN by independent particles, moved to HSE06's gap, without excitons, local fields, phonons or spin–orbit coupling", "program": "dft", "known_error": "In our tests on 54 crystals with direct gaps over 1.2 eV, it missed the refractive index measured below the gap by 3% on average, while Abbe numbers were about a quarter too high, and absorption near the edge was often only half the measured."}, "notes": ["The onsets rest on HSE06's gap, which is too narrow in such halides, and leave out excitons, which lower a real edge and so take back part of that error. In our tests on five, that gap lay from 1.5 eV under the measured edge of absorption to 0.3 above it.", "The remaining notes are on the crystal's structure and ground state.", "The gap of a halide in r²SCAN is typically 25 to 35% too narrow, by our tests."], "values": {"refractive_index_at_long_wavelengths": 1.48, "electronic_permittivity": 2.18, "refractive_index_at_589_nm": 1.48, "refractive_index_at_589_nm_by_polarisation": {"across c": 1.49, "along c": 1.48}, "birefringence_at_long_wavelengths": 0.005, "birefringence_at_589_nm": 0.005, "abbe_number": 88, "onset_of_direct_absorption_at_1_per_μm_eV": 7.38, "onset_above_band_gap_eV": 0.52, "onset_of_direct_absorption_at_10_per_μm_eV": 8.0, "direct_absorption_at_589_nm_per_μm": 0, "efficiency_of_an_ideal_solar_cell_0.5_μm_thick_by_direct_absorption_percent": 0.0}, "structure": {"cell": {"a": 5.065, "c": 9.536}, "sites": [["Li", "2c", "1/3", "2/3", 0.25], ["Cd", "2b", 0, 0, 0], ["Ga", "2d", "2/3", "1/3", 0.25], ["F", "12i", 0.0158, 0.3653, 0.639]], "relaxed_in": "r²SCAN", "starting_structure": "a calculated one from the Alexandria database"}, "ground_state": {"method": "r²SCAN", "program": "dft", "energy_above_hull_meV_per_atom": 0, "magnetic_order": "none"}, "notes_on_the_results": {"notes": ["Every transition is moved up by 1.43 eV, which makes the least direct gap 6.87 eV, as in HSE06. That is also its band gap, to within 0.02 eV.", "The transition across r²SCAN's least direct gap, at Γ, is forbidden or nearly so: its Kane energy 2|p|²/m is under 0.01 eV. The first transition at that point whose mean Kane energy is 1 eV or more lies 0.51 eV higher.", "Direct absorption that is under 1 per μm, but can still matter in a thick piece, begins at the least direct gap of 6.87 eV.", "Some polarisation reaches 1 per μm at 7.33 eV, and at 7.46 eV all of them do, a spread of 0.13 eV. By axis, it is first reached at 7.46 eV across c and 7.33 eV along c.", "Up to 14 eV, the mean ε₂, smoothed by 0.1 eV, has peaks of 1.3 at 10.8 eV and 2.0 at 13.6 eV."]}, "run_times": {"this_property": ["HSE06 single point with band energies (18 atoms, 32 k-points, bands at 2 k-points): 32 s on 16 vCPUs (Intel Xeon).", "r²SCAN single point with independent-particle optics (18 atoms, 75 k-points, 127 bands, k·p interpolation between the k-points): 70 s on 4 vCPUs (Intel Xeon).", "r²SCAN single point with independent-particle optics (18 atoms, 75 k-points, 1 k-point for the optics, 32 empty bands): 14 s on 4 vCPUs (Intel Xeon).", "Together these used 14 vCPU-minutes."]}}